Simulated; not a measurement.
{"property": "capture of carriers at a defect's level", "host": "monoclinic HfO₂", "formula": "HfO2", "space_group": "P2_1/c", "defect": "Sr on a site of Hf next to an interstitial F", "symbol": "Sr_Hf–F_i", "level": "(-1/-2)", "series": ["Capture at the levels of Sr_Hf–F_i in monoclinic HfO₂", "Capture at the (-1/-2) level of Sr_Hf in monoclinic HfO₂, alone and with a neighbouring defect", "Capture at the (-1/-2) level of F_i in monoclinic HfO₂, alone and with a neighbouring defect"], "method": "Every value is calculated by DFT, and not measured, in our plane-wave PAW DFT code. Each is under its method's name: the screened hybrid HSE06; DD-r²SCAN, which is r²SCAN with a share of 1/ε∞ = 0.22 of unscreened exact exchange; the middle-range hybrid HISS; or plain r²SCAN, whose gap is too narrow. The cell has 144 sites, on r²SCAN's lattice, with one mean-value k-point and smooth cutoffs centred on 510 eV (HSE06 and HISS) and 570 eV (DD-r²SCAN and r²SCAN). Each charge's start came from a search of many sites, shapes and spins in r²SCAN and HSE06, on an earlier build. HSE06 relaxed those starts. To find two states that a downhill path joins, one charge's structure is then given the other charge and relaxed. Each method relaxed both states at those spins, and followed each along the line through the minima, with closed shells kept unpolarised. Lower electronic states were searched for at both minima's structures, and not at the other points. The points take a looser SCF tolerance than the default, which moved a test's energy by under 0.2 meV. Where the carrier leaves its orbital on the defect, the difference of the two curves is extended as a straight line. Levels have Kumagai and Oba's correction (Phys. Rev. B 89, 195205), and count from that method's own band edges. The ions beyond the cell are added, as a second vibration that a point charge displaces, to the relaxation energies, Huang–Rhys factors, light, barriers and cross-sections. Cross-sections follow Alkauskas, Yan and Van de Walle (Phys. Rev. B 90, 075202), on each method's anharmonic curves. All take HSE06's electron–phonon coupling with the bands within 26 meV of the edge, uncorrected for the cell's charge, and a point charge's Sommerfeld factor at HSE06's harmonic mean mass. That analysis is by our own code. There is no spin–orbit coupling, dispersion term, vibrational entropy or narrowing of the gap by vibrations.", "lab_check": {"result": "This kind missed most of the marks that were set before it was compared with measurements. Only its levels passed. The figures are HSE06's, mostly for Si, Ge and GaN, and no gate oxide or silicon nitride was checked.", "levels": "Passed in HSE06 and DD-r²SCAN, and missed in the other two. 55 of 57 were found, and missed by 0.13 eV on average (10% of the gap), and by up to 0.67. DD-r²SCAN's missed by 0.13, HISS's by 0.18 and r²SCAN's by 0.28. Differences within a host missed by 0.14 eV, which is 90% of their mean size, though those over 0.2 eV had the right sign in 93% of pairs. The only three in oxides (Ga₂O₃ and ZnO) were all about 0.4 eV too shallow (34 to 71% of their depth). HSE06's gaps of GaN and AlN are 8% too narrow, and the other hybrids' 5 to 16% too wide. Oxides' gaps may be further off.", "relaxation_energies": "Missed. 20 were too large by 0.17 eV on average (53% of the measured mean), as an offset and not a factor, and the other hybrids' were larger still. In GaN about 0.07 eV of that comes from how the measured ones are defined. Changes within a host were good to 28%, and those over 0.1 eV had the right sign in 96% of pairs. Ten phonon energies were 37% too low, largely as they leave out the ions beyond the cell.", "light": "Missed. All 16 energies were too low, by 0.45 eV on average (17%; DD-r²SCAN's missed by 12% and HISS's by 11%) and by up to 1.3 in ZnO, though changes over 0.2 eV within a host all had the right sign. Ten widths in GaN were within 11% on average, but their order was unreliable.", "cross_sections": "Missed badly. 30 of 44 got a value. The 16 that release under three times their relaxation energy were off by a median factor of 10, and by up to 10⁵. The other 14 were off by a median factor of about 6,000, and by up to 10¹⁰ or more, nearly all too low, as were all 7 at attractive centres.", "barriers": "Missed. The cross-sections' own had a value for only 11, which missed by 0.02 eV on average, or as much as their size. Of the 16 classical barriers on the curves, 8 were under 0.1 eV, and the rest were 0.12 to 2.3 eV. So a high barrier or a small cross-section here doesn't show that the real capture is slow."}, "known_error": "A random sample, of 69 levels of 25 defects, was repeated in HSE06 in a cell about twice as large, at one k-point. In gaps over 2 eV the levels moved by 0.3% of the gap on average, the relaxation energies by 1.5% of their mean and the barriers by 5% of theirs. In narrower gaps those were 1.3%, 7% and 27%, the last mostly in a few cases. Cross-sections typically moved under twofold, but at worst by over 10⁵ (in Ge). By the later, fuller set of those repeats, about one in nine distances between the minima, and one in seven Huang–Rhys factors, moved by 10% or more. Searching 26 crossings in all coordinates changed their barriers by about 20% of their mean, and lowered 5 by over 0.1 eV. In a small cell, VASP's HSE06 repeated 172 sums of the two relaxation energies to 0.3% of their mean in the wider gaps, and to 0.5% in the narrower. In one more it ended in another electronic state, and was 55% higher. A barrier that rests on an extended curve is rough. Searching 61 defects again, with three times the random moves, found a lower state at 7 of their 183 stable charges (4%).", "definitions": "Q is the mass-weighted distance along the straight line from the higher charge's minimum (x = 0) to the lower's (x = 1). A charge's relaxation energy is its energy at the other's structure above its own minimum. Its phonon energy is from the cell's curvature along Q about that minimum, and its Huang–Rhys factor counts the phonons in its relaxation. A barrier on the curves is the least classical energy at which the two states meet, with the carrier at its band's edge. Tunnelling or a crossing off the line can make a real activation energy far lower, and a repulsive centre's field adds to it. Marcus's is (released − λ)²/4λ, for the mean relaxation energy λ, where the two are within twofold. A capture is inverted if it releases more than the final charge's relaxation energy. Light's energies are vertical ones, between the level and that band's edge. They're given where they lie in the gap and both charges keep the carrier on the defect, and don't show that it glows. A width is at half height, for a Gaussian. It takes one vibration along the line for all those in the cell, and so is narrower than they would give wherever soft and stiff ones both take part. A cross-section is for direct capture by many phonons alone, into one final structure, and is the coefficient over √(3kT/m), with the density-of-states mass. It leaves out capture through excited or hydrogen-like states, other vibrations, Auger capture and light, so a real one can be far larger. The carrier is taken to be in its band, though many oxides trap holes by themselves. A host's atom between the sites, with an empty site beside it, has sometimes just swung aside by about 1 Å, with its bonds whole. A small v is a vacancy.", "notes_with_values_in_HSE06_unless_they_name_another_method": ["In this host HSE06 traps a hole with no defect, about 0.11 eV from its band's edge. So a defect binds one only by as much as its level is deeper than that.", "Some of these results are doubtful; see the notes after them."], "band_gap_eV": {"HSE06": 5.72, "DD-r²SCAN": 6.58, "HISS": 6.58, "r²SCAN": 4.59}, "level_above_valence_band_eV": {"HSE06": 2.61, "DD-r²SCAN": 2.9, "HISS": 3.21, "r²SCAN": 1.61}, "distance_between_the_minima_u½Å": {"HSE06": 3.95, "DD-r²SCAN": 3.99, "HISS": 4.02, "r²SCAN": 3.99}, "longest_move_of_an_atom_Å": {"HSE06": 0.5, "DD-r²SCAN": 0.53, "HISS": 0.54, "r²SCAN": 0.51}, "part_of_each_relaxation_energy_from_ions_beyond_the_cell_eV": 0.28, "states": [{"charge": -1, "net_spin_μB": 0, "structure_in_HSE06": "One O lies between the sites, with 1 O at 1.45 Å, 2 Hf at 2.16 to 2.19 Å and 1 Sr at 2.63 Å. One F lies 0.78 Å from a 3-fold site of O, with 2 Hf at 2.10 to 2.17 Å, 1 Sr at 2.35 Å and 4 O at 2.35 to 2.59 Å. One Sr lies on a 7-fold site of Hf, with 7 O at 2.27 to 2.63 Å and 1 F at 2.35 Å.", "relaxation_is_a_rough_one_from_an_extended_curve_in": "r²SCAN", "relaxation_energy_eV": {"HSE06": 2.79, "DD-r²SCAN": 2.91, "HISS": 3.37, "r²SCAN": 2.11}, "phonon_energy_meV": {"HSE06": 57, "DD-r²SCAN": 57, "HISS": 62, "r²SCAN": 52}, "Huang_Rhys_factor": {"HSE06": 47.0, "DD-r²SCAN": 49.0, "HISS": 53.0, "r²SCAN": 39.0}}, {"charge": -2, "net_spin_μB": 1, "structure_in_HSE06": "One O lies between the sites, with 3 O at 2.05 to 2.60 Å, 2 Hf at 2.12 Å, 1 F at 2.41 Å and 1 Sr at 2.48 Å. One F lies 0.96 Å from a 3-fold site of O, with 2 Hf at 2.10 to 2.23 Å, 4 O at 2.31 to 2.53 Å and 1 Sr at 2.41 Å. One Sr lies on a 7-fold site of Hf, with 7 O at 2.28 to 2.50 Å and 1 F at 2.41 Å.", "relaxation_is_a_rough_one_from_an_extended_curve_in": "HSE06, DD-r²SCAN, HISS and r²SCAN", "relaxation_energy_eV": {"HSE06": 4.24, "DD-r²SCAN": 4.36, "HISS": 4.69, "r²SCAN": 3.83}, "phonon_energy_meV": {"HSE06": 36, "DD-r²SCAN": 36, "HISS": 36, "r²SCAN": 34}, "Huang_Rhys_factor": {"HSE06": 110.0, "DD-r²SCAN": 120.0, "HISS": 130.0, "r²SCAN": 110.0}}], "electron_capture": {"reaction": "Sr_Hf–F_i(-1) + e⁻ → Sr_Hf–F_i(-2)", "centre": "repulsive", "energy_released_eV": {"HSE06": 3.11, "DD-r²SCAN": 3.68, "HISS": 3.37, "r²SCAN": 2.98}, "barrier_rests_on_an_extended_curve_in": "HSE06, DD-r²SCAN, HISS and r²SCAN", "barrier_on_the_curves_eV": {"HSE06": 0.08, "DD-r²SCAN": 0.03, "r²SCAN": 0.05}, "Marcus's_barrier_eV": {"HSE06": 0.01, "DD-r²SCAN": 0.0, "HISS": 0.03, "r²SCAN": 0.0}, "no_cross_section": "No usable electron–phonon coupling was obtained."}, "hole_capture": {"reaction": "Sr_Hf–F_i(-2) + h⁺ → Sr_Hf–F_i(-1)", "centre": "attractive", "energy_released_eV": {"HSE06": 2.61, "DD-r²SCAN": 2.9, "HISS": 3.21, "r²SCAN": 1.61}, "barrier_rests_on_an_extended_curve_in": "r²SCAN", "barrier_on_the_curves_eV": {"HSE06": 0.01, "DD-r²SCAN": 0.0, "HISS": 0.0, "r²SCAN": 0.06}, "Marcus's_barrier_eV": {"HSE06": 0.06, "DD-r²SCAN": 0.04, "HISS": 0.04, "r²SCAN": 0.16}, "no_cross_section": "No usable electron–phonon coupling was obtained."}, "agreement_between_methods": {"the_level_lies": {"in the gap's lower half": "HSE06, DD-r²SCAN, HISS and r²SCAN"}, "the_lower_barrier_on_the_curves_is": {"the hole's": "HSE06 and HISS", "neither, within 0.05 eV or both too high": "DD-r²SCAN and r²SCAN"}, "the_electron's_capture_is": {"not inverted": "HSE06, DD-r²SCAN, HISS and r²SCAN"}, "the_hole's_capture_is": {"not inverted": "HSE06, DD-r²SCAN, HISS and r²SCAN"}, "range_of_λ_among_the_hybrids_as_percent_of_its_mean": 14}, "atoms_in_HSE06": {"orbital_that_takes_the_carrier": "By Löwdin's projections at x = 0.4 and one k-point, which can make like atoms differ, it has 48% on O1 (mostly p) and 41% on O2 (mostly p), and 1% on the half of the atoms that is furthest from the defect.", "bonds_and_near_distances_that_change_most_Å_from_-1_to_-2": ["O2–O1 1.451 → 2.055", "Hf4–O1 2.929 → 3.335", "O1–Sr1 2.628 → 2.476", "O11–Hf2 2.145 → 2.268", "Hf4–O2 2.188 → 2.098", "Hf1–O10 2.080 → 2.169"], "columns": "atom | place at x = 0, in Å from the defect's middle | move to x = 1, in Å | moments at x = 0 and 1, in μB | Bader charges likewise", "nearest_atoms": ["O1 | 0.79 0.09 -1.26 | 0.20 -0.30 0.35 | 0.00 0.58 | -0.69 -0.97", "F1 | 0.38 0.73 1.04 | -0.06 0.16 0.08 | 0.00 0.00 | -0.81 -0.81", "Sr1 | -1.18 -0.82 0.22 | 0.05 0.01 -0.01 | 0.00 0.01 | 1.60 1.60", "O2 | 0.99 1.15 -2.23 | 0.07 0.13 -0.09 | 0.00 0.35 | -0.76 -1.15", "Hf1 | 1.74 1.75 -0.20 | -0.05 -0.07 -0.07 | 0.00 0.00 | 2.78 2.78", "Hf2 | 2.13 -0.60 -2.81 | -0.08 0.07 0.09 | 0.00 0.00 | 2.76 2.76", "Hf3 | 1.25 -0.52 2.59 | -0.01 0.01 -0.01 | 0.00 0.00 | 2.76 2.76", "O3 | -0.01 -2.62 -0.53 | -0.08 -0.11 0.06 | 0.00 0.01 | -1.34 -1.33", "O4 | -2.03 0.72 -1.30 | 0.03 0.00 -0.01 | 0.00 0.00 | -1.39 -1.40", "O5 | 0.00 0.93 3.34 | -0.02 -0.04 0.05 | 0.00 0.00 | -1.34 -1.34", "O6 | -0.39 -1.61 2.34 | 0.00 0.00 -0.01 | 0.00 0.00 | -1.35 -1.35", "O7 | 2.77 0.59 1.44 | -0.02 -0.02 0.00 | 0.00 0.00 | -1.42 -1.41", "O8 | -2.48 0.75 1.55 | 0.00 0.00 -0.01 | 0.00 0.00 | -1.39 -1.39", "O9 | -2.92 -2.13 1.37 | 0.01 0.00 0.00 | 0.00 0.00 | -1.41 -1.41", "Hf4 | -0.95 2.16 -2.38 | 0.09 -0.03 -0.01 | 0.00 0.00 | 2.76 2.76", "O10 | 2.33 3.13 1.25 | 0.00 -0.02 -0.01 | 0.00 0.00 | -1.41 -1.41", "O11 | 3.19 -2.06 -3.97 | -0.01 0.00 0.02 | 0.00 0.00 | -1.41 -1.41"]}, "curves_in_HSE06": {"columns": "x | Q in u½Å | the cell's energy in eV above its own minimum, of Sr_Hf–F_i(-1) | of Sr_Hf–F_i(-2). Brackets mark a point that the curve leaves out, as one charge's electrons are changing their state there or before it, and a dash one that wasn't obtained.", "points": ["-0.52 | -2.06 | 2.653 | (6.064)", "-0.41 | -1.61 | 1.444 | (4.858)", "-0.29 | -1.14 | 0.635 | (4.053)", "-0.17 | -0.69 | 0.211 | (3.631)", "0.00 | 0.00 | 0.000 | (3.418)", "0.20 | 0.79 | 0.201 | 2.381", "0.40 | 1.58 | 0.681 | 1.202", "0.60 | 2.37 | 1.297 | 0.476", "0.80 | 3.16 | 1.934 | 0.106", "1.00 | 3.95 | 2.506 | 0.000", "1.22 | 4.83 | 3.019 | 0.107", "1.54 | 6.09 | (3.588) | 0.538", "1.93 | 7.62 | (4.297) | 1.351", "2.35 | 9.28 | – | 2.702"]}, "host_crystal": {"primitive_cell_Å": ["5.1136 0.0000 -0.0068", "0.0000 5.1816 0.0000", "-0.8647 0.0000 5.2237"], "supercell_matrix": [[-1, 2, -1], [1, 2, 1], [2, -1, -1]], "nearest_image_Å": 12.4, "means_over_directions_in_r²SCAN": {"optical_permittivity": 4.55, "static_permittivity": 17.6, "mean_longitudinal_optical_phonon_meV": 83}, "masses_of_one_band_and_valley_in_HSE06": {"electron": {"density_of_states": 1.6, "harmonic_mean": 1.3}, "hole": {"density_of_states": 3.1, "harmonic_mean": 2.7}}}, "notes_on_the_results": {"notes_with_values_in_HSE06_unless_they_name_another_method": ["The search for starts, in HSE06 or r²SCAN, met a state a little under its own lowest Sr_Hf–F_i(-1), at this charge or another, in which the host had rearranged further or another defect had formed. That state wasn't taken as a start.", "At the other charge's structure Sr_Hf–F_i(-1) has a lower electronic state than the one whose values are given: by 0.22 eV in HSE06 (net spin 0 μB), 0.32 eV in DD-r²SCAN (net spin 2 μB) and 0.43 eV in HISS (net spin 0 μB).", "Sr_Hf–F_i(-2) is never the lowest charge (a negative U), by at least 0.35 eV: -1 and -3 are equal at 2.26 eV from the valence band's edge."]}, "run_times": ["HSE06 relaxation and search for lower electronic states in our DFT code, 3 runs (145 atoms): 32 to 39 s each on one H100.", "HSE06 in our DFT code: both charges' relaxations, the points of both curves, and the searches for lower electronic states (145 atoms): 407 s on one H100.", "HSE06 relaxation of the perfect supercell, and band edges in the primitive cell, in our DFT code (144 atoms): 19 s on one H200.", "DD-r²SCAN in our DFT code: both charges' relaxations, the points of both curves, and the searches for lower electronic states (145 atoms): 431 s on one H100.", "DD-r²SCAN relaxation of the perfect supercell, and band edges in the primitive cell, in our DFT code (144 atoms): 26 s on one H200.", "HISS in our DFT code: both charges' relaxations, the points of both curves, and the searches for lower electronic states (145 atoms): 395 s on one H100.", "HISS relaxation of the perfect supercell, and band edges in the primitive cell, in our DFT code (144 atoms): 49 s on one H200.", "r²SCAN in our DFT code: both charges' relaxations, the points of both curves, and the searches for lower electronic states (145 atoms): 1,404 s on 32 vCPUs (Intel Xeon 6975P-C).", "r²SCAN relaxation of the perfect supercell, and band edges in the primitive cell, in our DFT code (144 atoms): 21 s on 32 vCPUs (AMD EPYC)."]}